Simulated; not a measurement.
{"formula": "Rb2O2", "space_group": "Immm", "property": "effective masses", "method": {"name": "r²SCAN without spin–orbit coupling or phonons, as the bare bands' conductivity masses, averaged over each edge's carriers at 300 K", "program": "The DFT code and BoltzTraP2 26.3.1", "known_error": "In our tests against HSE06 with spin–orbit coupling, r²SCAN's mean masses were 8% off for the electrons of 12 semiconductors and 13% off for the holes of nine, which were mostly too light."}, "notes": ["A carrier's mass is the harmonic mean over directions.", "The distance to the next band is the least at one k-point, among the states within 0.1 eV of the edge.", "Coordinates of k are in the reciprocal axes of the conventional cell.", "The remaining notes are on the crystal's structure and ground state.", "The gap in r²SCAN is typically 20 to 30% too narrow, by our tests."], "values": {"electron_mass_mₑ": 0.71, "electron_masses_by_direction_mₑ": {"along a": 0.62, "along c": 0.64, "along b": 0.98}, "electron_density_of_states_mass_mₑ": 1.1, "effective_density_of_conduction_states_at_300_K_per_cm3": 3e+19, "conduction_bottom_at": "near k = (0, 0.26, 0)", "distance_to_the_next_conduction_band_eV": 1.44, "hole_mass_mₑ": 3.0, "hole_masses_by_direction_mₑ": {"along b": 2.2, "along c": 3.2, "along a": 4.1}, "hole_density_of_states_mass_mₑ": 2.9, "effective_density_of_valence_states_at_300_K_per_cm3": 1.2e+20, "valence_top_at": "Γ", "distance_to_the_next_valence_band_eV": 0.36}, "structure": {"cell": {"a": 4.178, "b": 5.993, "c": 7.061}, "sites": [["Rb", "4i", 0, 0, 0.2561], ["O", "4g", 0, 0.3744, 0]], "relaxed_in": "r²SCAN", "starting_structure": "a calculated one from the Materials Project"}, "ground_state": {"method": "r²SCAN", "program": "dft", "energy_above_hull_meV_per_atom": 0, "magnetic_order": "none"}, "run_times": {"this_property": ["r²SCAN single point with band energies, 5 runs (4 atoms, 96 k-points): from 3 s (bands at 106 k-points) to 7 s (bands at 320 k-points) on 4 vCPUs (AMD EPYC), summing to 29 s.", "BoltzTraP2, band interpolation and Boltzmann transport (4 atoms, 3 bands, 415 irreducible k-points): 7 s on 4 vCPUs (AMD EPYC).", "Together these used 2.4 vCPU-minutes."]}}